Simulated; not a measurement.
{"formula": "In2GaTiBr6", "space_group": "P-1", "property": "a calculation that gave no result", "of": {"calculation": "magnetocrystalline anisotropy", "settings": {"functional": "r2SCAN", "self-consistent": false}}, "method": {"name": "magnetocrystalline anisotropy, for the crystal as relaxed in r²SCAN+U+rVV10 (U = 1.4 eV on Ti)", "program": "dft"}, "notes": ["The remaining notes are on the crystal's structure and ground state.", "In our tests on five chlorides and bromides, the gap in r²SCAN with a U was up to 1.5 eV too narrow.", "r²SCAN+U+rVV10 can choose the wrong magnetic order, or give one to a crystal that really has none.", "A U can give moments to a compound with one d electron that really has none, as it does the metal SrVO₃, and VO₂, whose ions really pair.", "With a U, an order of the d orbitals can distort a crystal far more than it really does."], "caution": "The crystal's structure or ground state is in some doubt; see the notes after the results.", "structure": {"cell": {"a": 7.254, "b": 7.255, "c": 7.324, "alpha": 66.93, "beta": 66.82, "gamma": 67.29}, "sites": [["In", "2i", 0.2512, 0.2705, 0.255], ["Ga", "1a", 0, 0, 0], ["Ti", "1h", 0.5, 0.5, 0.5], ["Br", "2i", 0.1774, 0.6947, 0.3553], ["Br", "2i", 0.2962, 0.6434, 0.8206], ["Br", "2i", 0.3608, 0.179, 0.6962]], "relaxed_in": "r²SCAN+U+rVV10 (U = 1.4 eV on Ti)", "starting_structure": "a calculated one from the Alexandria database"}, "ground_state": {"method": "r²SCAN+U+rVV10", "program": "dft", "energy_above_hull_meV_per_atom": 67, "magnetic_order": "ferromagnetic", "kind_of_order_is_decided_in_this_method": false}, "notes_on_the_results": {"notes": ["The anisotropy is not settled, since second variation couldn't be solved, and self-consistent runs alone aren't made for an order of so low a symmetry. The finest k-mesh has 60 points, with a smearing of 0.05 eV.", "The remaining notes are on the crystal's structure and ground state.", "The crystal's relaxation moved far from the starting structure.", "The crystal's relaxation began in space group R3 with 10 atoms in the primitive cell, and didn't keep that symmetry.", "The magnetic order is undecided, since the lowest states are too close to rank with confidence. The spins lie 7.3 Å or more apart and hardly couple, so they would be paramagnetic at all but the lowest temperatures.", "The gap depends on the order: in r²SCAN+U+rVV10 and on the same k-points, another state, with opposed spins and no net moment, has a gap that is 0.15 eV wider."]}, "run_times": {"this_calculation": ["r²SCAN single point with force-theorem magnetic anisotropy, stopped by an error (10 atoms, 36 k-points, spin-polarised): 50 s on 16 vCPUs (AMD EPYC).", "r²SCAN single point (10 atoms, 36 k-points, spin-polarised): 73 s on 4 vCPUs (AMD EPYC).", "r²SCAN single point (10 atoms, 60 k-points, spin-polarised): 25 s on 16 vCPUs (AMD EPYC).", "pymatgen, Ewald sums of magnetic dipoles: 1 s on 4 vCPUs (Intel Xeon).", "Together these used 25 vCPU-minutes."]}}